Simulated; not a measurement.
{"formula": "Y2HfRh5Ga2", "space_group": "P4/mbm", "property": "electric field gradients and quadrupole couplings", "method": {"name": "r²SCAN", "program": "dft", "known_error": "In our tests on 74 crystals, 83 quadrupole couplings of various elements lay typically 10% from the measured ones, and within 25% four times in five, though small ones can be far off."}, "notes": ["The gradients are for atoms at rest. Vzz is the tensor's principal value of largest size. A coupling is the size of eQVzz/h, for the isotope's tabulated quadrupole moment Q (Stone, IAEA, INDC(NDS)-0833, 2021). A site's number counts its element's sites in the structure's order.", "Spin–orbit coupling is left out, which can move the gradients at and beside Hf. In our tests it moved some heavy elements' by next to nothing, and Bi's in Bi₂Se₃ by over half."], "caution": "Some of these results are doubtful; see the notes after them.", "values": {"sites": {"Y": {"Vzz_1e21_V_per_m2": -3.95, "asymmetry": 0.81}, "Hf": {"Vzz_1e21_V_per_m2": -3.29, "asymmetry": 0.0, "isotope": "177Hf", "quadrupole_coupling_size_MHz": 268, "highest_NQR_line_MHz": 57.5}, "Rh1": {"Vzz_1e21_V_per_m2": -5.83, "asymmetry": 0.12}, "Rh2": {"Vzz_1e21_V_per_m2": 5.71, "asymmetry": 0.67}, "Ga": {"Vzz_1e21_V_per_m2": -2.57, "asymmetry": 0.41, "Vzz_axis": "along c", "isotope": "69Ga", "quadrupole_coupling_size_MHz": 10.6, "highest_NQR_line_MHz": 5.46}}}, "structure": {"cell": {"a": 9.878, "c": 3.515}, "sites": [["Y", "4g", 0.173, 0.673, 0], ["Hf", "2a", 0, 0, 0], ["Rh", "2c", 0, 0.5, 0.5], ["Rh", "8j", 0.0675, 0.207, 0.5], ["Ga", "4g", 0.3758, 0.8758, 0]], "relaxed_in": "r²SCAN", "starting_structure": "a calculated one from the Alexandria database"}, "ground_state": {"method": "r²SCAN", "program": "dft", "energy_above_hull_meV_per_atom": 11, "magnetic_order": "none"}, "notes_on_the_results": {"notes": ["At Ga, a coarser mesh of k-points changes the gradient by 5%.", "By Löwdin's projections, Ga's p orbital along the axis of Vzz holds 0.77 electrons, and the two across it 0.80 each on average. These counts move charge from anions to cations, so they compare only between sites with like neighbours, and to about 0.03 electron. In our tests an imbalance of under 0.2 electron followed the gradient poorly.", "At Y, Hf, Rh1 and Rh2, a coarser mesh of k-points may change the gradient by up to a quarter, or by 0.04 × 10²¹ V/m² where it is small.", "Where the asymmetry is near 1, Vzz's sign and axis say little."]}, "run_times": {"this_property": ["r²SCAN single point with electric field gradients, 2 runs (20 atoms): 20 s (252 k-points) and 31 s (550 k-points) on 16 vCPUs (Intel Xeon).", "r²SCAN single point (20 atoms, 252 k-points): 28 s on 16 vCPUs (Intel Xeon).", "Together these used 21 vCPU-minutes."]}}